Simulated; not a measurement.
{"formula": "CrNi9Zn2", "space_group": "P4/mmm", "property": "Bader charges", "method": {"name": "r²SCAN, with Bader's analysis of the density", "program": "our DFT code", "known_error": "In our tests on over 100 crystals, our DFT code's and VASP's mean charges of an element differed by 0.01 e in the median, and by about 0.3 e at most, in perchlorates, where our DFT code's match a calculation with all the electrons."}, "notes": ["Sites are numbered by element in the order of the structure's list, and are given only where an element's atoms differ by 0.05 e or more.", "A Bader charge is not an oxidation state: in a salt it's usually smaller, and in an alloy it also counts how the atoms share the space.", "Our own script averages the atoms' charges, and gives any maximum of the density on a bond between two like atoms of a non-metal or metalloid to those atoms.", "Electrons between the atoms, as in an electride, count as an atom's unless the density has a maximum there.", "The remaining notes are on the crystal's structure and ground state.", "r²SCAN puts the magnetic metals Cr, Fe and Co too low in energy beside many of their compounds, so one that has been made can seem unstable, most of all where that element is among its competing phases.", "r²SCAN can give a metal moments that are too large, or that the real one lacks, and can choose the wrong order."], "values": {"mean_charges_e": {"Cr": 0.87, "Ni": -0.17, "Zn": 0.31}, "charges_of_unlike_sites_e": {"Ni1": -0.27, "Ni2": -0.1, "Ni3": -0.1, "Ni4": -0.2}, "mean_basin_volumes_Å3": {"Cr": 9.6, "Ni": 11.2, "Zn": 10.4}}, "structure": {"cell": {"a": 3.523, "c": 10.604}, "sites": [["Cr", "1a", 0, 0, 0], ["Ni", "1c", 0.5, 0.5, 0], ["Ni", "2e", 0, 0.5, 0.5], ["Ni", "2h", 0.5, 0.5, 0.3327], ["Ni", "4i", 0, 0.5, 0.1648], ["Zn", "2g", 0, 0, 0.3341]], "relaxed_in": "r²SCAN", "starting_structure": "a calculated one from the Alexandria database"}, "ground_state": {"method": "r²SCAN", "program": "our DFT code", "energy_above_hull_meV_per_atom": 6, "magnetic_order": "ferrimagnetic"}, "run_times": {"this_property": ["Our DFT code, r²SCAN single point with Bader charges (12 atoms, 726 k-points, spin-polarised): 43 s on 16 vCPUs (AMD EPYC)."]}}